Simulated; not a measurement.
{"formula": "WTe2", "space_group": "P-6m2", "property": "Bader charges", "method": {"name": "r²SCAN+rVV10, with Bader's analysis of the density", "program": "our DFT code", "known_error": "In our tests on over 100 crystals, our DFT code's and VASP's mean charges of an element differed by 0.01 e in the median, and by about 0.3 e at most, in perchlorates, where our DFT code's match a calculation with all the electrons."}, "notes": ["A Bader charge is not an oxidation state: in a salt it's usually smaller, and in an alloy it also counts how the atoms share the space.", "Our own script averages the atoms' charges, and gives any maximum of the density on a bond between two like atoms of a non-metal or metalloid to those atoms.", "The values leave out spin–orbit coupling.", "The remaining notes are on the crystal's structure and ground state.", "Without spin–orbit coupling, a narrow gap in r²SCAN+rVV10 of a compound of Sb, Te, Hg or Tl can be too wide as well as too narrow.", "With spin–orbit coupling a gap in r²SCAN+rVV10 is usually too narrow, so it needn't be nearer the real one than the gap without."], "caution": "The crystal's structure or ground state is in some doubt; see the notes after the results.", "structure": {"cell": {"a": 3.535, "c": 7.843}, "sites": [["W", "1a", 0, 0, 0], ["Te", "2h", "1/3", "2/3", 0.2296]], "relaxed_in": "r²SCAN+rVV10", "starting_structure": "a calculated one from the Alexandria database"}, "values": {"mean_charges_e": {"W": 0.73, "Te": -0.36}, "mean_basin_volumes_Å3": {"W": 16.8, "Te": 34.0}}, "ground_state": {"method": "r²SCAN+rVV10", "program": "our DFT code", "energy_above_hull_meV_per_atom": 65, "magnetic_order": "none"}, "notes_on_the_results": {"notes": ["The remaining notes are on the crystal's structure and ground state.", "The crystal lies 65 meV per atom above another structure of this formula, one from the Materials Project in space group Pmn2_1."]}, "run_times": {"this_property": ["Our DFT code, r²SCAN+rVV10 single point with Bader charges (3 atoms, 605 k-points): 9 s on 4 vCPUs (AMD EPYC)."]}}